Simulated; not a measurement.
{"subject": "Diffusion of Ca along the Σ11 (113)[1-10] symmetric tilt boundary of Ir (fcc)", "series": ["Solutes and the host's own atoms diffusing along the Σ11 (113)[1-10] symmetric tilt boundary of Ir (fcc), in which the moving element changes", "Diffusion of Ca along grain boundaries of Ir (fcc), in which the boundary changes", "Diffusion of Ca along the Σ11 (113)[1-10] symmetric tilt boundary of metals, in which the host changes"], "method": "Plane-wave PAW r²SCAN, at a cutoff of 570 eV, with no spin–orbit coupling, zero-point energy, tunnelling or entropy. The periodic cell has 154 sites and one defect, 9.0 Å from its images. Its size is fixed, as are the atoms at its second boundary, 12.9 Å away. The perfect crystal's cell has 108 sites, and meshes that are about as dense. A learned potential proposed the defect's forms and the hops between them, some of several atoms at once, within about 4.5 Å of the boundary. An optimiser of ours then relaxed on r²SCAN's forces the forms that might be lowest, and the forms and saddles of the lowest routes, aiming at 0.03 eV/Å, on 4 k-points and with a Gaussian smearing of 0.25 eV. Those runs had no spin. It passed by those of the host's hops that the potential, corrected by the case's DFT results, put about 0.3 eV or more under their route's top. Hops in which atoms pass from site to site in a ring round the cell were left out. Each relaxed hop was traced from end to end, in steps that move no atom by more than about 1 Å, so a short one may have no points but its ends and its top. No frequencies were calculated. Each energy is a single point on 28 k-points, with a search for lower electronic states, extrapolated from a smearing of 0.15 eV. There the program solves a few k-points and interpolates to the rest, and the search's trials take a coarser mesh. The other methods are such single points on r²SCAN's deciding structures, on 28 k-points, scaled to their own volume of Ir: PBEsol (330 eV, lengths × 0.9959) and RPBE (330 eV, lengths × 1.011). Lengths, charges and moments are r²SCAN's. A route is a chain of hops that carries Ca on without end, at least partly along the named direction, and its migration barrier is its highest point over that defect's lowest form. A guest and its vacancy or extra atom travel together, within about half the cell's width, so routes on which they part are left out. Each activation energy counts from the lowest state in its own cell, so where the boundary binds the mover it can have a higher one than the crystal and still carry more. An activation energy adds the cost of forming that defect from the lowest state of Ca in the same cell, with the host's atoms taken from or given to the perfect crystal.", "known_errors": "In random cases without a gap, a second search, twice as hard and on another potential, changed the easiest direction's value by 0.03 eV on average (2% of the mean value), and by over 0.1 eV in 4 of 32, and the other direction's by 0.02 eV on average (1% of the mean value), and by over 0.1 eV in 3 of 32. In tests, mostly of metals' grain boundaries, a new search in a cell of about twice the area changed the easiest direction's value by 0.15 eV on average (8% of the mean value), and by over 0.1 eV in 7 of 12, and the other direction's by 0.13 eV on average (6% of the mean value), and by over 0.1 eV in 3 of 11. One ordered boundary or interface at 0 K isn't a real one, which is more disordered and has many routes.", "lab_check": "This sort missed its lab check, of activation energies in metals. Differences between guests in one metal were off by 0.41 eV, or 148% of their measured size. Differences between metals' self-diffusion were off by 0.50 eV, or 54% of their measured size. Most guests' measurements are of the triple product, which includes segregation, and were compared with the route's top over the guest in the perfect crystal. The median of three of our higher-energy boundaries stood for a polycrystal. Each was taken in its easiest direction, though a real polycrystal needs the harder ones too.", "clean_boundary": {"method": "r²SCAN", "crystal": "fcc", "sigma": 11, "disorientation_deg": 50.48, "energy_J_m2": 0.605, "excess_volume_A": 0.13, "work_of_separation_J_m2": 5.66, "roomiest_hole_radius_A": 2.08, "roomiest_hole_radius_in_the_bulk_A": 1.92, "repeat_in_coincidence_cells": 1, "found_by": "A search of 2,755 trials on interatomic potentials, ranked by the learned PET-MAD, varied the grains' slide, the boundary's number of atoms and its repeat, at the crystal's composition. r²SCAN relaxed the lowest candidates, and this is the lowest of those that ended soundly, or the simplest that ties with it."}, "in_the_perfect_crystal": [{"defect": "Ca on a site", "searched": {"PET-MAD": {"starts": 5, "forms": 1}, "r²SCAN": {"forms": 1}}, "forms": [{"form": "A", "Ca": {"neighbours_A": {"Ir": [2.77, 2.77, 2.78, 2.78, 2.78, 2.78, 2.78, 2.78, 2.78, 2.78, 2.78, 2.78]}, "next_atom_beyond_those_A": 3.82, "Voronoi_volume_A3": 15.1, "from_the_nearest_Ir_site_A": 0.0, "Bader_charge_e": 1.21}, "over_the_lowest_form_eV": {"r²SCAN": 0.0}}], "lowest_form_over_the_lowest_state_of_Ca_here_eV": {"r²SCAN": 0.0, "PBEsol": 0.0, "RPBE": 0.0}}, {"defect": "Ca in place of Ir, with one Ir vacancy", "searched": {"PET-MAD": {"starts": 20, "forms": 4, "paths": 8}, "r²SCAN": {"forms": 2, "paths": 2}}, "forms": [{"form": "A", "Ca": {"neighbours_A": {"Ir": [2.7, 2.7, 2.7, 2.7, 2.79, 2.79, 2.9, 2.9, 2.9, 2.9, 3.02]}, "next_atom_beyond_those_A": 3.56, "Voronoi_volume_A3": 17.2, "from_the_nearest_Ir_site_A": 0.31, "Bader_charge_e": 1.25}, "emptiest_Ir_site_before_it_was_emptied": {"neighbours_A": {"Ir": [2.72, 2.72, 2.72, 2.72, 2.72, 2.72, 2.72, 2.72, 2.72, 2.72, 2.72, 2.72]}, "next_atom_beyond_those_A": 3.84, "Voronoi_volume_A3": 14.2}, "nearest_atom_to_that_site_now_A": 2.41, "Ca_to_that_A": 2.41, "over_the_lowest_form_eV": {"r²SCAN": 0.0}}, {"form": "B", "Ca": {"neighbours_A": {"Ir": [2.77, 2.77, 2.77, 2.77, 2.77, 2.78, 2.78, 2.78, 2.78, 2.78, 2.79, 2.79]}, "next_atom_beyond_those_A": 3.81, "Voronoi_volume_A3": 15.2, "from_the_nearest_Ir_site_A": 0.02, "Bader_charge_e": 1.21}, "emptiest_Ir_site_before_it_was_emptied": {"neighbours_A": {"Ir": [2.72, 2.72, 2.72, 2.72, 2.72, 2.72, 2.72, 2.72, 2.72, 2.72, 2.72, 2.72]}, "next_atom_beyond_those_A": 3.84, "Voronoi_volume_A3": 14.2}, "nearest_atom_to_that_site_now_A": 2.63, "Ca_to_that_A": 4.69, "over_the_lowest_form_eV": {"r²SCAN": 0.41}}], "lowest_form_over_the_lowest_state_of_Ca_here_eV": {"r²SCAN": 1.3, "PBEsol": 1.53, "RPBE": 1.19}, "main_hops": [{"hop": 1, "between_forms": ["A", "A"], "atoms_that_move_A": [["Ca", 2.1]], "Ca_at_the_top": {"neighbours_A": {"Ir": [2.56, 2.56, 2.56, 2.56]}, "next_atom_beyond_those_A": 3.03, "Voronoi_volume_A3": 18.8, "Bader_charge_e": 1.26}, "top_over_its_two_ends_eV": {"r²SCAN": [0.65, 0.65]}, "top_over_the_lowest_form_eV": {"r²SCAN": 0.65}}, {"hop": 2, "between_forms": ["A", "B"], "atoms_that_move_A": [["Ir", 2.6]], "Ir_at_the_top": {"neighbours_A": {"Ir": [2.47, 2.47, 2.5, 2.52]}, "next_atom_beyond_those_A": 2.83, "Voronoi_volume_A3": 17.7, "Bader_charge_e": 0.02}, "top_over_its_two_ends_eV": {"r²SCAN": [2.48, 2.07]}, "top_over_the_lowest_form_eV": {"r²SCAN": 2.48}}], "lowest_route_in_any_direction": {"hops_in_a_repeat": 7, "repeat_A": 2.72, "highest_hop": 2, "migration_barrier_eV": {"r²SCAN": 2.48, "PBEsol": 2.62, "RPBE": 2.33}}}, {"defect": "Ca as an interstitial, or on a site beside an interstitial Ir atom", "not_calculated": "The learned potential put this defect's forms, and any routes that it found, over 1 eV above another's."}], "at_the_boundary": [{"defect": "Ca on a site", "searched": {"PET-MAD": {"starts": 20, "forms": 4}, "r²SCAN": {"forms": 1}}, "forms": [{"form": "A", "Ca": {"height_A": 0.0, "neighbours_A": {"Ir": [2.77, 2.77, 2.79, 2.8, 2.8, 2.8, 2.81, 2.81, 2.89, 2.89, 2.89, 2.89]}, "next_atom_beyond_those_A": 3.78, "Voronoi_volume_A3": 16.2, "from_the_nearest_Ir_site_A": 0.13, "Bader_charge_e": 1.25}, "over_the_lowest_form_eV": {"r²SCAN": 0.0}}], "lowest_form_over_the_lowest_state_of_Ca_here_eV": {"r²SCAN": 0.4, "PBEsol": 0.11, "RPBE": 0.37}}, {"defect": "Ca in place of Ir, with one Ir vacancy", "searched": {"PET-MAD": {"starts": 103, "forms": 83, "paths": 325}, "r²SCAN": {"forms": 11, "paths": 8, "further_tops_looked_at": 2}}, "forms": [{"form": "A", "Ca": {"height_A": 0.0, "neighbours_A": {"Ir": [2.63, 2.74, 2.74]}, "next_atom_beyond_those_A": 3.02, "Voronoi_volume_A3": 20.0, "from_the_nearest_Ir_site_A": 1.3, "Bader_charge_e": 1.35}, "emptiest_Ir_site_before_it_was_emptied": {"height_A": 1.29, "neighbours_A": {"Ir": [2.58, 2.67, 2.67, 2.67, 2.67, 2.68, 2.72, 2.72, 2.76, 2.76, 2.8]}, "next_atom_beyond_those_A": 3.75, "Voronoi_volume_A3": 14.6}, "nearest_atom_to_that_site_now_A": 1.3, "Ca_to_that_A": 1.3, "over_the_lowest_form_eV": {"r²SCAN": 0.0}}, {"form": "B", "Ca": {"height_A": 0.16, "neighbours_A": {"Ir": [2.64, 2.72, 2.72, 2.85, 2.85, 2.89, 2.89, 3.12, 3.13, 3.16, 3.16]}, "next_atom_beyond_those_A": 3.47, "Voronoi_volume_A3": 18.7, "from_the_nearest_Ir_site_A": 0.53, "Bader_charge_e": 1.29}, "emptiest_Ir_site_before_it_was_emptied": {"height_A": 1.29, "neighbours_A": {"Ir": [2.58, 2.67, 2.67, 2.67, 2.67, 2.68, 2.72, 2.72, 2.76, 2.76, 2.8]}, "next_atom_beyond_those_A": 3.75, "Voronoi_volume_A3": 14.6}, "nearest_atom_to_that_site_now_A": 2.28, "Ca_to_that_A": 2.28, "over_the_lowest_form_eV": {"r²SCAN": 1.39}}, {"form": "C", "Ca": {"height_A": 1.31, "neighbours_A": {"Ir": [2.66, 2.7, 2.7, 2.71, 2.73, 2.86, 2.95, 2.97, 2.99, 3.1]}, "next_atom_beyond_those_A": 3.48, "Voronoi_volume_A3": 18.2, "from_the_nearest_Ir_site_A": 0.4, "Bader_charge_e": 1.26}, "emptiest_Ir_site_before_it_was_emptied": {"height_A": 2.34, "neighbours_A": {"Ir": [2.67, 2.67, 2.68, 2.72, 2.72, 2.74, 2.74, 2.74, 2.74, 2.74, 2.75, 2.75]}, "next_atom_beyond_those_A": 3.82, "Voronoi_volume_A3": 14.3}, "nearest_atom_to_that_site_now_A": 2.3, "Ca_to_that_A": 2.3, "over_the_lowest_form_eV": {"r²SCAN": 1.87}}, {"form": "D", "Ca": {"height_A": 1.17, "neighbours_A": {"Ir": [2.58, 2.77, 2.79, 2.8, 2.81, 2.81, 2.81, 2.82, 2.82, 2.82, 2.83]}, "next_atom_beyond_those_A": 3.63, "Voronoi_volume_A3": 16.0, "from_the_nearest_Ir_site_A": 0.13, "Bader_charge_e": 1.22}, "emptiest_Ir_site_before_it_was_emptied": {"height_A": 1.29, "neighbours_A": {"Ir": [2.58, 2.67, 2.67, 2.67, 2.67, 2.68, 2.72, 2.72, 2.76, 2.76, 2.8]}, "next_atom_beyond_those_A": 3.75, "Voronoi_volume_A3": 14.6}, "nearest_atom_to_that_site_now_A": 2.54, "Ca_to_that_A": 4.67, "over_the_lowest_form_eV": {"r²SCAN": 2.35}}, {"form": "E", "Ca": {"height_A": 1.17, "neighbours_A": {"Ir": [2.59, 2.77, 2.77, 2.79, 2.8, 2.8, 2.8, 2.81, 2.81, 2.81, 2.82]}, "next_atom_beyond_those_A": 3.64, "Voronoi_volume_A3": 15.8, "from_the_nearest_Ir_site_A": 0.12, "Bader_charge_e": 1.21}, "emptiest_Ir_site_before_it_was_emptied": {"height_A": 1.29, "neighbours_A": {"Ir": [2.58, 2.67, 2.67, 2.67, 2.67, 2.68, 2.72, 2.72, 2.76, 2.76, 2.8]}, "next_atom_beyond_those_A": 3.75, "Voronoi_volume_A3": 14.6}, "nearest_atom_to_that_site_now_A": 2.52, "Ca_to_that_A": 3.67, "over_the_lowest_form_eV": {"r²SCAN": 2.35}}], "lowest_form_over_the_lowest_state_of_Ca_here_eV": {"r²SCAN": 0.0, "PBEsol": 0.0, "RPBE": 0.0}, "main_hops": [{"hop": 1, "between_forms": ["one that isn't listed", "E"], "atoms_that_move_A": [["Ir", 2.45]], "Ir_at_the_top": {"height_A": 0.12, "neighbours_A": {"Ir": [2.5, 2.55, 2.63, 2.72, 2.84, 3.15], "Ca": [2.96]}, "next_atom_beyond_those_A": 3.19, "Voronoi_volume_A3": 18.6, "Bader_charge_e": -0.01}, "top_over_the_lowest_form_eV": {"r²SCAN": 3.34}}, {"hop": 2, "between_forms": ["A", "E"], "atoms_that_move_A": [["Ir", 2.69], ["Ca", 1.18]], "Ca_at_the_top": {"height_A": 1.11, "neighbours_A": {"Ir": [2.54, 2.69, 2.75, 2.75, 2.8, 2.82, 2.82, 2.84, 2.85, 2.89, 2.91]}, "next_atom_beyond_those_A": 3.47, "Voronoi_volume_A3": 16.0, "Bader_charge_e": 1.22}, "top_over_its_two_ends_eV": {"r²SCAN": [3.36, 1.01]}, "top_over_the_lowest_form_eV": {"r²SCAN": 3.36}}, {"hop": 3, "between_forms": ["B", "D"], "atoms_that_move_A": [["Ir", 2.7], ["Ca", 2.19]], "Ca_at_the_top": {"height_A": 0.89, "neighbours_A": {"Ir": [2.49, 2.68, 2.7, 2.84, 2.85, 3.0, 3.06, 3.08, 3.12, 3.17, 3.22]}, "next_atom_beyond_those_A": 3.46, "Voronoi_volume_A3": 18.2, "Bader_charge_e": 1.28}, "top_over_its_two_ends_eV": {"r²SCAN": [2.37, 1.42]}, "top_over_the_lowest_form_eV": {"r²SCAN": 3.77}}, {"hop": 4, "between_forms": ["D", "C"], "atoms_that_move_A": [["Ir", 2.54]], "Ir_at_the_top": {"height_A": 1.76, "neighbours_A": {"Ir": [2.49, 2.5, 2.51, 2.55]}, "next_atom_beyond_those_A": 2.92, "Voronoi_volume_A3": 17.6, "Bader_charge_e": -0.03}, "top_over_its_two_ends_eV": {"r²SCAN": [1.77, 2.25]}, "top_over_the_lowest_form_eV": {"r²SCAN": 4.12}}], "lowest_route_along_[1-10]": {"hops_in_a_repeat": 5, "repeat_A": {"[1-10]": 2.72, "[33-2]": 0.0}, "highest_hop": 2, "migration_barrier_eV": {"r²SCAN": 3.36, "PBEsol": 3.31, "RPBE": 3.17}}, "lowest_route_along_[33-2]": {"hops_in_a_repeat": 11, "repeat_A": {"[1-10]": 1.36, "[33-2]": 4.51}, "highest_hop": 4, "migration_barrier_eV": {"r²SCAN": 4.12, "PBEsol": 4.15, "RPBE": 3.83}}}, {"defect": "Ca as an interstitial, or on a site beside an interstitial Ir atom", "not_calculated": "The learned potential put this defect's forms, and any routes that it found, over 1 eV above another's."}], "result": {"in the perfect crystal": {"carried_in_r²SCAN_by": "Ca in place of Ir, with one Ir vacancy", "activation_energy_eV": {"r²SCAN": 3.78, "PBEsol": 4.15, "RPBE": 3.52}}, "along [1-10]": {"carried_in_r²SCAN_by": "Ca in place of Ir, with one Ir vacancy", "activation_energy_eV": {"r²SCAN": 3.36, "PBEsol": 3.31, "RPBE": 3.17}}, "along [33-2]": {"carried_in_r²SCAN_by": "Ca in place of Ir, with one Ir vacancy", "activation_energy_eV": {"r²SCAN": 4.12, "PBEsol": 4.15, "RPBE": 3.83}}, "segregation_energy_eV_negative_if_bound": {"r²SCAN": -1.06, "PBEsol": -0.78, "RPBE": -1.03}, "easiest_top_over_the_lowest_state_in_the_perfect_crystal_eV": {"r²SCAN": 2.3, "PBEsol": 2.53, "RPBE": 2.13}, "easiest_direction_less_the_perfect_crystal_eV": {"r²SCAN": -0.42, "PBEsol": -0.84, "RPBE": -0.35}, "agreement": "The methods agree on the sign. In r²SCAN, PBEsol and RPBE the activation energy is lower along the boundary. They span 0.49 eV, or 58% of the largest.", "with_the_segregation_energy_counted": {"about": "That difference plus the segregation energy is the change in the activation energy of the flux of Ca, while it's dilute and in equilibrium with the perfect crystal. A strongly bound one soon fills its sites, and then gains less.", "easiest_direction_less_the_perfect_crystal_eV": {"r²SCAN": -1.49, "PBEsol": -1.62, "RPBE": -1.38}, "agreement": "The methods agree on the sign. In r²SCAN, PBEsol and RPBE that flux has a lower activation energy along the boundary. They span 0.24 eV, or 15% of the largest."}, "log10_rates": {"about": "The common logarithm of (kT/h) exp(−E/kT), per second, with that activation energy as E. The prefactor is assumed, and entropies and correlation are left out, so it may be off by a few powers of ten.", "at_100_C": {"easiest direction": {"r²SCAN": -32.5, "PBEsol": -31.8, "RPBE": -29.9, "spread": 2.6}, "perfect crystal": {"r²SCAN": -38.2, "PBEsol": -43.2, "RPBE": -34.7, "spread": 8.5}}, "at_400_C": {"easiest direction": {"r²SCAN": -12.0, "PBEsol": -11.6, "RPBE": -10.6, "spread": 1.4}, "perfect crystal": {"r²SCAN": -15.2, "PBEsol": -17.9, "RPBE": -13.2, "spread": 4.7}}}}, "structures": {"of": "Ca in place of Ir, with one Ir vacancy, at the boundary, relaxed in r²SCAN", "cell_A": [[9.5158, -4.5086, 0.0], [0.0, 9.0173, 0.0], [0.0, 0.0, 25.7641]], "boundary_at_z_A": 12.88, "symbols": "Ir Ir Ir Ir Ir Ir Ir Ir Ir Ir Ir Ir Ir Ir Ir Ir Ir Ir Ir Ir Ir Ir Ir Ir Ir Ir Ir Ir Ir Ir Ir Ir Ir Ir Ir Ir Ir Ir Ir Ir Ir Ir Ir Ir Ir Ir Ir Ir Ir Ir Ir Ir Ir Ir Ir Ir Ir Ir Ir Ir Ir Ir Ir Ir Ir Ir Ir Ir Ir Ir Ir Ir Ir Ir Ir Ir Ir Ir Ir Ir Ir Ir Ir Ir Ir Ir Ir Ir Ir Ir Ir Ir Ir Ir Ir Ir Ir Ir Ir Ir Ir Ir Ir Ir Ir Ir Ir Ir Ir Ir Ir Ir Ir Ir Ir Ir Ir Ir Ir Ir Ir Ir Ir Ir Ir Ir Ir Ir Ir Ir Ir Ir Ir Ir Ir Ir Ir Ir Ir Ir Ir Ir Ir Ir Ir Ir Ir Ir Ir Ir Ir Ir Ca", "lowest_form_A": [[0.68, 2.23, 0.0], [2.04, 0.2, 1.29], [2.04, 0.2, 24.47], [2.04, 6.74, 0.0], [3.4, 4.71, 1.29], [3.4, 4.71, 24.47], [3.4, 2.23, 0.0], [4.76, 0.2, 1.29], [4.76, 0.2, 24.47], [4.76, 6.74, 0.0], [6.12, 4.71, 1.29], [6.12, 4.71, 24.47], [6.12, 2.23, 0.0], [7.48, 0.2, 1.29], [7.48, 0.2, 24.47], [7.48, 6.74, 0.0], [8.84, 4.71, 1.29], [8.84, 4.71, 24.47], [8.84, 2.23, 0.0], [10.2, 0.2, 1.29], [10.2, 0.2, 24.47], [2.04, 2.67, 2.35], [0.68, 0.62, 3.56], [3.39, 3.07, 4.7], [2.04, 1.03, 5.87], [2.04, 3.49, 7.04], [0.69, 1.45, 8.2], [3.38, 3.9, 9.37], [2.04, 1.88, 10.59], [3.53, 2.15, 12.88], [2.04, 1.88, 15.17], [3.38, 3.9, 16.4], [0.69, 1.45, 17.57], [2.04, 3.49, 18.72], [2.04, 1.03, 19.89], [3.4, 3.07, 21.06], [0.68, 0.62, 22.2], [2.04, 2.67, 23.42], [3.4, 7.18, 2.34], [2.04, 5.13, 3.56], [4.76, 7.58, 4.7], [3.4, 5.53, 5.88], [3.4, 7.99, 7.02], [2.04, 5.95, 8.23], [4.76, 8.4, 9.32], [3.38, 6.33, 10.56], [3.43, 8.83, 11.56], [4.72, 6.76, 12.88], [3.44, 8.83, 14.2], [3.38, 6.33, 15.21], [4.76, 8.4, 16.45], [2.04, 5.95, 17.53], [3.4, 7.99, 18.74], [3.4, 5.53, 19.89], [4.76, 7.58, 21.06], [2.04, 5.13, 22.2], [3.4, 7.18, 23.42], [4.76, 2.67, 2.35], [3.4, 0.62, 3.56], [6.11, 3.07, 4.71], [4.75, 1.03, 5.87], [4.75, 3.49, 7.03], [3.39, 1.45, 8.2], [6.12, 3.9, 9.32], [4.74, 1.87, 10.52], [4.77, 4.29, 11.6], [6.16, 2.28, 12.88], [4.77, 4.28, 14.17], [4.75, 1.87, 15.24], [6.12, 3.9, 16.44], [3.39, 1.45, 17.57], [4.75, 3.49, 18.74], [4.75, 1.03, 19.9], [6.11, 3.07, 21.05], [3.4, 0.62, 22.21], [4.76, 2.67, 23.42], [6.12, 7.18, 2.35], [4.76, 5.13, 3.56], [7.49, 7.58, 4.71], [6.12, 5.53, 5.87], [6.12, 7.99, 7.01], [4.76, 5.94, 8.2], [7.48, 8.41, 9.32], [6.11, 6.35, 10.54], [6.11, 8.82, 11.58], [7.44, 6.78, 12.88], [6.11, 8.82, 14.18], [6.11, 6.35, 15.22], [7.48, 8.41, 16.44], [4.76, 5.94, 17.56], [6.12, 7.99, 18.75], [6.12, 5.53, 19.9], [7.49, 7.58, 21.05], [4.76, 5.13, 22.2], [6.12, 7.18, 23.42], [7.48, 2.67, 2.35], [6.12, 0.62, 3.56], [8.84, 3.07, 4.7], [7.48, 1.02, 5.87], [7.48, 3.48, 7.01], [6.12, 1.43, 8.19], [8.84, 3.89, 9.32], [7.48, 1.84, 10.54], [7.49, 4.31, 11.58], [8.88, 2.26, 12.88], [7.49, 4.31, 14.18], [7.49, 1.84, 15.22], [8.84, 3.89, 16.45], [6.11, 1.43, 17.57], [7.48, 3.48, 18.75], [7.48, 1.02, 19.9], [8.84, 3.07, 21.06], [6.12, 0.62, 22.2], [7.48, 2.67, 23.42], [8.84, 7.18, 2.35], [7.48, 5.13, 3.56], [10.2, 7.58, 4.7], [8.84, 5.54, 5.87], [8.84, 8.0, 7.03], [7.48, 5.94, 8.19], [10.22, 8.4, 9.36], [8.85, 6.38, 10.52], [8.83, 8.8, 11.6], [10.07, 6.65, 12.88], [8.83, 8.79, 14.17], [8.85, 6.38, 15.24], [10.22, 8.4, 16.4], [7.48, 5.94, 17.57], [8.84, 8.0, 18.73], [8.84, 5.54, 19.9], [10.2, 7.58, 21.06], [7.48, 5.13, 22.2], [8.84, 7.18, 23.42], [10.2, 2.67, 2.34], [8.84, 0.62, 3.56], [11.56, 3.07, 4.7], [10.2, 1.02, 5.87], [10.2, 3.48, 7.02], [8.84, 1.44, 8.2], [11.56, 3.89, 9.34], [10.21, 1.82, 10.56], [10.16, 4.32, 11.56], [11.56, 2.57, 12.88], [10.16, 4.32, 14.2], [10.21, 1.82, 15.21], [11.56, 3.89, 16.43], [8.84, 1.44, 17.56], [10.2, 3.48, 18.74], [10.2, 1.03, 19.89], [11.56, 3.07, 21.07], [8.84, 0.62, 22.2], [10.2, 2.67, 23.42], [2.04, 4.44, 12.88]], "top_of_the_easiest_route_A": [[0.68, 2.23, 0.0], [2.04, 0.2, 1.29], [2.04, 0.2, 24.47], [2.04, 6.74, 0.0], [3.4, 4.71, 1.29], [3.4, 4.71, 24.47], [3.4, 2.23, 0.0], [4.76, 0.2, 1.29], [4.76, 0.2, 24.47], [4.76, 6.74, 0.0], [6.12, 4.71, 1.29], [6.12, 4.71, 24.47], [6.12, 2.23, 0.0], [7.48, 0.2, 1.29], [7.48, 0.2, 24.47], [7.48, 6.74, 0.0], [8.84, 4.71, 1.29], [8.84, 4.71, 24.47], [8.84, 2.23, 0.0], [10.2, 0.2, 1.29], [10.2, 0.2, 24.47], [2.04, 2.67, 2.34], [0.67, 0.61, 3.56], [3.38, 3.06, 4.7], [2.02, 1.02, 5.87], [2.02, 3.48, 7.05], [0.66, 1.43, 8.19], [3.38, 3.87, 9.35], [2.02, 1.78, 10.52], [3.5, 2.14, 12.86], [2.09, 1.95, 15.14], [3.45, 3.9, 16.51], [0.71, 1.45, 17.56], [2.06, 3.5, 18.74], [2.06, 1.04, 19.9], [3.42, 3.08, 21.08], [0.69, 0.63, 22.21], [2.04, 2.67, 23.42], [3.4, 7.18, 2.34], [2.03, 5.12, 3.56], [4.74, 7.57, 4.69], [3.38, 5.52, 5.87], [3.37, 7.98, 7.01], [2.01, 5.92, 8.22], [4.73, 8.4, 9.31], [3.39, 6.35, 10.54], [3.37, 8.79, 11.59], [4.74, 6.77, 12.88], [3.45, 8.84, 14.19], [3.46, 6.44, 15.29], [4.8, 8.44, 16.46], [2.06, 5.96, 17.57], [3.42, 8.01, 18.75], [3.42, 5.54, 19.9], [4.78, 7.58, 21.07], [2.05, 5.13, 22.2], [3.41, 7.18, 23.42], [4.76, 2.67, 2.34], [3.39, 0.62, 3.56], [6.09, 3.06, 4.7], [4.74, 1.02, 5.86], [4.75, 3.47, 7.01], [3.38, 1.43, 8.19], [6.07, 3.88, 9.36], [4.72, 1.85, 10.55], [4.72, 4.29, 11.78], [6.14, 2.28, 12.9], [2.95, 4.34, 14.07], [4.78, 1.9, 15.23], [6.13, 3.91, 16.42], [3.42, 1.46, 17.59], [4.79, 3.5, 18.76], [4.78, 1.04, 19.9], [6.14, 3.08, 21.08], [3.41, 0.62, 22.21], [4.77, 2.67, 23.42], [6.12, 7.18, 2.35], [4.75, 5.12, 3.56], [7.47, 7.57, 4.7], [6.1, 5.53, 5.86], [6.08, 7.98, 7.0], [4.73, 5.93, 8.2], [7.43, 8.38, 9.31], [6.08, 6.32, 10.56], [6.05, 8.79, 11.59], [7.44, 6.74, 12.9], [6.14, 8.83, 14.18], [6.14, 6.34, 15.22], [7.5, 8.41, 16.44], [4.8, 5.97, 17.56], [6.15, 8.0, 18.75], [6.14, 5.54, 19.9], [7.51, 7.59, 21.06], [4.77, 5.13, 22.2], [6.13, 7.18, 23.42], [7.47, 2.67, 2.35], [6.1, 0.62, 3.55], [8.82, 3.06, 4.7], [7.46, 1.02, 5.86], [7.44, 3.47, 7.02], [6.09, 1.42, 8.19], [8.79, 3.9, 9.32], [7.44, 1.83, 10.54], [7.45, 4.28, 11.62], [8.87, 2.23, 12.89], [7.48, 4.3, 14.19], [7.49, 1.86, 15.22], [8.87, 3.89, 16.43], [6.15, 1.46, 17.58], [7.5, 3.5, 18.75], [7.5, 1.04, 19.9], [8.85, 3.08, 21.06], [6.13, 0.62, 22.21], [7.49, 2.67, 23.42], [8.83, 7.18, 2.34], [7.47, 5.12, 3.56], [10.19, 7.57, 4.7], [8.82, 5.53, 5.86], [8.79, 7.98, 7.0], [7.44, 5.92, 8.19], [10.14, 8.38, 9.3], [8.82, 6.35, 10.54], [8.7, 8.78, 11.59], [10.08, 6.64, 12.88], [8.86, 8.8, 14.16], [8.87, 6.37, 15.23], [10.24, 8.41, 16.41], [7.52, 5.94, 17.57], [8.87, 8.01, 18.74], [8.86, 5.54, 19.89], [10.22, 7.59, 21.06], [7.49, 5.14, 22.21], [8.84, 7.18, 23.42], [10.19, 2.67, 2.35], [8.83, 0.62, 3.56], [11.54, 3.06, 4.7], [10.18, 1.01, 5.87], [10.17, 3.47, 7.02], [8.8, 1.42, 8.19], [11.52, 3.85, 9.32], [10.12, 1.87, 10.5], [10.16, 4.27, 11.59], [11.6, 2.35, 12.94], [10.22, 4.31, 14.19], [10.25, 1.8, 15.21], [11.59, 3.92, 16.44], [8.86, 1.43, 17.56], [10.22, 3.5, 18.74], [10.22, 1.03, 19.9], [11.57, 3.08, 21.07], [8.85, 0.63, 22.21], [10.2, 2.67, 23.42], [1.87, 4.3, 11.78]]}, "run_times": ["search for forms and paths on the learned potential PET-MAD, 13 runs (107 to 154 atoms): 2 to 3,584 s each on 8 vCPUs (AMD EPYC, Intel Xeon).", "search for forms and paths on the learned potential PET-MAD, 2 runs (153 to 155 atoms): 982 to 6,648 s each on 16 vCPUs (Intel Xeon).", "force constants on the learned potential PET-MAD, from which DFT's optimiser starts, 7 runs (153 to 154 atoms): 45 to 223 s each on 8 vCPUs (AMD EPYC, Intel Xeon).", "r²SCAN relaxations of forms, paths and saddles in the DFT code, 9 runs (153 to 154 atoms): 15 to 134 s each on one H100.", "r²SCAN single point, with a search for lower electronic states, in the DFT code, 15 runs (107 to 154 atoms): 41 to 92 s each on one H100.", "PBEsol stresses of the perfect crystal, for its lattice, in the DFT code (1 atoms): 5 s on 16 vCPUs (AMD EPYC).", "PBEsol single point, with a search for lower electronic states, in the DFT code, 5 runs (153 to 154 atoms): 26 to 38 s each on one H100.", "RPBE stresses of the perfect crystal, for its lattice, in the DFT code (1 atoms): 5 s on 16 vCPUs (AMD EPYC).", "RPBE single point, with a search for lower electronic states, in the DFT code, 5 runs (153 to 154 atoms): 26 to 39 s each on one H100.", "r²SCAN single point, with a search for lower electronic states, in the DFT code, 2 runs (108 to 154 atoms): 49 to 67 s each on one H200.", "PBEsol single point, with a search for lower electronic states, in the DFT code (154 atoms): 23 s on one H200.", "RPBE single point, with a search for lower electronic states, in the DFT code (154 atoms): 34 s on one H200.", "r²SCAN relaxations of forms, paths and saddles in the DFT code, 5 runs (107 to 108 atoms): 399 to 897 s each on 8 vCPUs (AMD EPYC 9755).", "PBEsol single point, with a search for lower electronic states, in the DFT code, 4 runs (107 to 108 atoms): 197 to 263 s each on 8 vCPUs (AMD EPYC, AMD EPYC 9755).", "RPBE single point, with a search for lower electronic states, in the DFT code, 4 runs (107 to 108 atoms): 258 to 411 s each on 8 vCPUs (AMD EPYC, AMD EPYC 9755)."]}